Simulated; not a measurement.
{"title": "Co-reactant's ligand exchange, on amorphous SiO₂ with 4.1 OH per nm²: first SiH₃(NiPr₂) binds at O–H and loses NiPr₂ as HNiPr₂; then the grafted group loses H as H₂ to another O–H; and in this step H₂O replaces the grafted group's H with OH, releasing H₂", "sort": "co-reactant's ligand exchange", "process": "Steps of this sort occur in a co-reactant's half-cycle of atomic layer deposition. These molecules and this surface are one of many combinations that were calculated for comparison, and need not be a working process.", "equation": "(O)₂SiH₂* + H₂O → (O)₂SiH(OH)* + H₂", "notation": "A star marks what is bound to the surface. The atoms before a grafted atom count the surface's hydrogens that its ligands have taken, and it may be bonded to more. NiPr₂ is diisopropylamido.", "surface": "amorphous SiO₂ with 4.1 OH per nm², carrying the product of O–H* + SiH₃(NiPr₂) → O–SiH₃* + HNiPr₂, and then of O–H* + O–SiH₃* → (O)₂SiH₂* + H₂. Its Si atom is bonded to two O of the face's own", "molecules": ["SiH₃(NiPr₂), (diisopropylamino)silane (DIPAS)", "H₂O, water", "H₂, hydrogen"], "method": {"slab": "The slab was cut from a glass that the learned potential PET-MAD-S 1.6 quenched from the melt, and that r²SCAN+rVV10 relaxed to zero stress. Its lower part is held, and the cut bonds there are capped with H or OH. That potential chose which silanols to condense, and annealed the top, and r²SCAN+rVV10 then chose among several forms. This is one patch of 1.5 nm² of one glass, whose sites differ from each other and from other patches'. It has strained small rings, and hollows about 5 Å deep. The first exchange was kept to silanols with another Si's within 3.2 Å, so that a second is in reach. For this record DFT relaxed all but the 34 held atoms of the slab's 102 (Si₃₀H₁₂O₆₀), in a periodic cell of 12.05 by 12.04 Å at 91° (1.45 nm²) that is 25 Å high. Any DFT that went into making the slab beforehand, as for its lattice constants, was done in our DFT code, another plane-wave PAW code.", "dft": "Plane-wave PAW DFT in VASP 6.6.1, with a cutoff of 500 eV, the Γ point alone, Gaussian smearing of 0.01 eV and a dipole correction. Each gas is one molecule in a box, at the same cutoff. The PAW datasets are VASP's H_GW, O_GW_new and Si, whose projectors are applied in real space on slabs. Structures were converged on r²SCAN+rVV10's own forces, to 0.03 eV/Å unless a doubt says otherwise, by our optimiser, in which a learned potential only chooses the next point. Each energy is then a single point from a fresh start, with its total moment held at a whole number. Where a closed shell on a slab had orbitals that polarise easily, or a narrow gap, a start with opposed moments was tried too, and a triplet if that won, if the gap was narrow or, in r²SCAN+rVV10, if one atom had filled and empty levels close together. A molecule with a small gap was tried at other total moments. Other methods began from r²SCAN+rVV10's moments, and on a slab kept an open shell's total. The lowest state is given, and that search can miss a lower one. The values in HSE06-D3(BJ), rev-vdW-DF2 and RPBE are such single points on r²SCAN+rVV10's structures, and not those methods' own minima or saddles. RPBE has no dispersion term, so can put a state that dispersion binds, as it does a large adsorbed molecule, far too high. Short launches in RPBE start each run, seed its spins, and print the charges of r²SCAN+rVV10's orbitals, which they then hold still. Their energies and forces, of which VASP can warn, aren't used.", "search": "Paths were searched with the potential PET-MAD (PET-MAD-S 1.6, learned from r²SCAN without spin), with D3(BJ) added. From 6 choices of reacting atoms it relaxed 215 poses with the bonds half made, tried to climb from 32 of them to saddles, and drove the bonds from 20 other starts, and found 52 paths, repeats included. The choices were of these sorts: at the grafted Si, with the molecule's hydrogen going straight to the H; at the grafted Si, with the molecule's proton passed on by an OH bonded to one Si. A second learned potential made 179 further searches for saddles and relaxed 200 poses of the adsorbed gas. The path that is given began as the second potential's proposal. 9 of the lowest paths were then tried in DFT. The record gives one that runs downhill from the gas if there is one, and otherwise the lowest, preferring those without side reactions. Each saddle has a negative curvature in DFT, and was followed down on both sides. A lower path, or another reaction altogether, may exist. Any barrier between the gas and the path's start wasn't searched for in DFT.", "clusters": "A value “on a cluster” is the slab's in HSE06-D3(BJ), plus the named method's less HSE06-D3(BJ)'s on H10O4Si2, which is cut from each structure around the reacting atoms, with H on its 5 cut bonds. A gas is its own cluster. Those runs are PySCF's, all-electron and scalar-relativistic (X2C), with density fitting and no counterpoise correction. The functionals are in x2c-TZVPPall with added diffuse functions, and the VV10 and rVV10 terms are evaluated on densities that were converged without them. CCSD(T) is on restricted Hartree–Fock orbitals in x2c-TZVPPall, with a frozen core, and without the empty natural orbitals that MP2 and HSE06 hardly fill. MP2 adds those orbitals and the step to x2c-QZVPPall with diffuse functions, without extrapolating. Whatever the cluster leaves out, such as most of a molecule's binding by dispersion, stays the hybrid's. As a test of the cut, the change from r²SCAN+rVV10 to HSE06-D3(BJ) in the barrier differs by 0.02 eV between cluster and slab, or 2% of that value. In six other cases, ωB97M-V's values on a cluster lay a mean 0.07 eV (6%) from its values on the whole slab in our DFT code, mostly binding more, and 0.19 eV (25%) for one adsorption.", "zero_point_terms": "They are harmonic, from the vibrations of 11 atoms at and around the reacting bonds, with all the others held. Each is for r²SCAN+rVV10's own states, and needn't suit a method whose value is between others. DFT's are from central differences of 0.03 Å, which soften the turning of an X–H, so that a free H₂'s or HF's reads up to about 200i cm⁻¹. "}, "known_errors": ["This sort of step missed our check against measurements. Against 4 measured apparent activation energies, of silanes with silica's OH and of water with Al–CH₃, with zero-point terms added, r²SCAN+rVV10 was off by 0.27 eV on average (31% of their mean size), and too low in 2. On the same structures the error was 0.26 eV (30%) in HSE06-D3(BJ), 0.28 eV (33%) in rev-vdW-DF2, 0.48 eV (56%) in RPBE. Of 5 differences over 0.3 eV between those cases, r²SCAN+rVV10 had the right sign in 3, and was off by 0.45 eV (55%) on average. One reference was measured in supercritical CO₂, and one is our slope through two measured rates. No barrier of a metal precursor, or on a nitride, was checked. As a rough test of energies, one molecule's ligand exchanges in r²SCAN+rVV10 released this share of a whole cycle's measured heat, which includes the film's condensation: 72% for Al₂O₃. These checks, and any counts of repeated searches, are from calculations in our DFT code, another code. On our DFT code's structures for 81 cases, VASP's barriers and energies differed from that code's by a mean 0.016 eV in r²SCAN+rVV10 (1.4% of their mean size), by 0.009 eV or less in HSE06-D3(BJ) and RPBE (under 1%), and by 0.031 eV in rev-vdW-DF2 (3%). In the 38 quickest of 64 cases that were repeated whole, r²SCAN+rVV10's values differed by a median 0.013 eV (1%). But three of those searches ended with another path or site, and had values up to fourfold, or 1.5 eV, apart.", "In 97 random steps of this kind, searched with one potential, a second search with twice the tries found a path more than 0.1 eV lower, or one with no barrier, in 16, where barriers averaged 0.9 eV. Three slower ones hadn't ended, and neither search can find a mechanism that wasn't among its routes.", "In our DFT code, a finer k-mesh moved barriers and reaction energies by under 0.01 eV on average (under 1%), and by 0.17 eV at most.", "Energies are electronic ones, extrapolated to no smearing, with no zero-point, thermal or entropy terms and no spin–orbit coupling. They hold for this slab and coverage, and the slab's size wasn't varied for this case."], "reacting_bonds": {"site_and_mechanism": "at the grafted Si, with the molecule's proton passed on by an OH bonded to one Si", "bonds_to_form": ["Si100–O103", "H104–O92", "H93–H102"], "bonds_to_break": ["O103–H104", "O92–H93", "Si100–H102"]}, "outcome": "One saddle was found on the path.", "values": [{"quantity": "barrier", "definition": "The energy of the saddle less that of the adsorbed complex. The path itself starts 0.19 eV above the latter, and no barrier between those two was calculated.", "eV": {"r²SCAN+rVV10": 1.34, "CCSD(T) on a cluster": 1.77, "HSE06-D3(BJ)": 1.52, "rev-vdW-DF2": 1.38, "RPBE": 1.82, "ωB97M-V on a cluster": 1.68}, "agreement": "The slab's 3 methods with dispersion span 0.18 eV, or 13% of r²SCAN+rVV10's value.", "zero_point_term_to_add_eV": {"r²SCAN+rVV10": -0.09}}, {"quantity": "saddle's energy from the gas", "definition": "The energy of the saddle less that of the reactants apart. It's negative where the saddle lies below the gas's level.", "eV": {"r²SCAN+rVV10": 0.76, "CCSD(T) on a cluster": 1.24, "HSE06-D3(BJ)": 0.98, "rev-vdW-DF2": 0.83, "RPBE": 1.53, "ωB97M-V on a cluster": 1.15}, "agreement": "The slab's 3 methods with dispersion agree on the sign, and span 0.22 eV, or 29% of r²SCAN+rVV10's value. RPBE, without dispersion, has the same sign as r²SCAN+rVV10.", "zero_point_term_to_add_eV": {"r²SCAN+rVV10": 0.0}}, {"quantity": "reverse barrier", "definition": "The energy of the saddle less that of the path's end.", "eV": {"r²SCAN+rVV10": 1.84, "CCSD(T) on a cluster": 2.2, "HSE06-D3(BJ)": 1.87, "rev-vdW-DF2": 1.81, "RPBE": 2.06, "ωB97M-V on a cluster": 2.11}, "agreement": "The slab's 3 methods with dispersion span 0.06 eV, or 3% of r²SCAN+rVV10's value.", "zero_point_term_to_add_eV": {"r²SCAN+rVV10": 0.07}}, {"quantity": "adsorption energy", "definition": "The energy of the adsorbed complex less that of the reactants apart. It's negative where the gas binds, before it reacts. Only places near the reacting sites were searched.", "eV": {"r²SCAN+rVV10": -0.58, "CCSD(T) on a cluster": -0.53, "HSE06-D3(BJ)": -0.54, "rev-vdW-DF2": -0.54, "RPBE": -0.29, "ωB97M-V on a cluster": -0.54}, "agreement": "The slab's 3 methods with dispersion agree on the sign, and span 0.04 eV, or 7% of r²SCAN+rVV10's value. RPBE, without dispersion, has the same sign as r²SCAN+rVV10.", "zero_point_term_to_add_eV": {"r²SCAN+rVV10": 0.09}}, {"quantity": "reaction energy", "definition": "The energy of the products apart less that of the reactants apart. It's negative where the step releases energy. The surface after was relaxed from this path's end, and may not be in its lowest form.", "eV": {"r²SCAN+rVV10": -1.03, "CCSD(T) on a cluster": -0.91, "HSE06-D3(BJ)": -0.83, "rev-vdW-DF2": -0.94, "RPBE": -0.51, "ωB97M-V on a cluster": -0.91}, "agreement": "The slab's 3 methods with dispersion agree on the sign, and span 0.20 eV, or 19% of r²SCAN+rVV10's value. RPBE, without dispersion, has the same sign as r²SCAN+rVV10.", "zero_point_term_to_add_eV": {"r²SCAN+rVV10": -0.11}}, {"quantity": "reaction energy to the lowest product found", "definition": "The same equation's energy, to the lowest product of a separate search over sites and conformers, which a learned potential proposed and DFT relaxed. No path to that product was calculated. This case's series take this value. Its route or site, before it relaxed: at the grafted Si, with the molecule's proton passed on by an OH bonded to one Si. In it O92 is bonded to H104 and Si71; Si100 is bonded to H101, O99, O103 and O96; O103 is bonded to H105 and Si100; H104 is bonded to O92.", "eV": {"r²SCAN+rVV10": -1.42, "HSE06-D3(BJ)": -1.23, "rev-vdW-DF2": -1.31, "RPBE": -1.06}, "agreement": "The slab's 3 methods with dispersion agree on the sign, and span 0.19 eV, or 13% of r²SCAN+rVV10's value. RPBE, without dispersion, has the same sign as r²SCAN+rVV10."}, {"quantity": "reaction energy before anything leaves", "definition": "The energy of the path's end less that of the reactants apart.", "eV": {"r²SCAN+rVV10": -1.07, "CCSD(T) on a cluster": -0.96, "HSE06-D3(BJ)": -0.88, "rev-vdW-DF2": -0.98, "RPBE": -0.52, "ωB97M-V on a cluster": -0.96}, "agreement": "The slab's 3 methods with dispersion agree on the sign, and span 0.19 eV, or 18% of r²SCAN+rVV10's value. RPBE, without dispersion, has the same sign as r²SCAN+rVV10.", "zero_point_term_to_add_eV": {"r²SCAN+rVV10": -0.07}}, {"quantity": "desorption energy of what leaves", "definition": "The energy of the products apart less that of the path's end. It includes the surface's relaxation afterwards, and no barrier to it was searched for.", "eV": {"r²SCAN+rVV10": 0.04, "CCSD(T) on a cluster": 0.05, "HSE06-D3(BJ)": 0.06, "rev-vdW-DF2": 0.04, "RPBE": 0.02, "ωB97M-V on a cluster": 0.05}, "agreement": "The slab's 3 methods with dispersion agree on the sign, and span 0.02 eV.", "zero_point_term_to_add_eV": {"r²SCAN+rVV10": -0.04}}], "rate_constants": {"about": "log₁₀ of rates in s⁻¹ over one saddle at one site, by harmonic transition-state theory. Each takes its method's energies, and r²SCAN+rVV10's quantum vibrations of the atoms that the zero-point terms cover, with those under 50 cm⁻¹ raised to that. The spread is that of the methods with dispersion. It isn't the whole error, since tunnelling, other paths, anharmonic motion and the other atoms' entropy are left out. None is given where a barrier is too low for the theory, or from a molecule that the method binds by under 3kT. They haven't been checked against measurements, and aren't rates of growth or etching.", "tables": [{"of": "From the gas over the saddle. It's for a free site and an ideal gas at 1 Torr, and holds while adsorbed molecules mostly desorb again. None is given where they would mostly fill the site.", "rates": [{"celsius": 100, "log10_per_second": {"r²SCAN+rVV10": -8.9, "CCSD(T) on a cluster": -15.3, "HSE06-D3(BJ)": -11.8, "rev-vdW-DF2": -9.8, "RPBE": -19.2, "ωB97M-V on a cluster": -14.1}, "spread_in_decades": 6.4}, {"celsius": 200, "log10_per_second": {"r²SCAN+rVV10": -6.9, "CCSD(T) on a cluster": -12.0, "HSE06-D3(BJ)": -9.3, "rev-vdW-DF2": -7.7, "RPBE": -15.1, "ωB97M-V on a cluster": -11.0}, "spread_in_decades": 5.1}, {"celsius": 300, "log10_per_second": {"r²SCAN+rVV10": -5.7, "CCSD(T) on a cluster": -9.8, "HSE06-D3(BJ)": -7.6, "rev-vdW-DF2": -6.3, "RPBE": -12.4, "ωB97M-V on a cluster": -9.0}, "spread_in_decades": 4.1}, {"celsius": 400, "log10_per_second": {"r²SCAN+rVV10": -4.8, "CCSD(T) on a cluster": -8.3, "HSE06-D3(BJ)": -6.4, "rev-vdW-DF2": -5.3, "RPBE": -10.5, "ωB97M-V on a cluster": -7.6}, "spread_in_decades": 3.5}]}, {"of": "From the adsorbed complex over the saddle. The molecule can desorb instead, so this doesn't rank gases by how readily they react.", "rates": [{"celsius": 100, "log10_per_second": {"r²SCAN+rVV10": -6.0, "CCSD(T) on a cluster": -11.7, "HSE06-D3(BJ)": -8.4, "rev-vdW-DF2": -6.5, "RPBE": -12.4, "ωB97M-V on a cluster": -10.6}, "spread_in_decades": 5.7}, {"celsius": 200, "log10_per_second": {"r²SCAN+rVV10": -2.6, "CCSD(T) on a cluster": -7.2, "HSE06-D3(BJ)": -4.5, "rev-vdW-DF2": -3.0, "RPBE": -7.7, "ωB97M-V on a cluster": -6.3}, "spread_in_decades": 4.6}, {"celsius": 300, "log10_per_second": {"r²SCAN+rVV10": -0.5, "CCSD(T) on a cluster": -4.2, "HSE06-D3(BJ)": -2.0, "rev-vdW-DF2": -0.8, "RPBE": -4.7, "ωB97M-V on a cluster": -3.5}, "spread_in_decades": 3.7}, {"celsius": 400, "log10_per_second": {"r²SCAN+rVV10": 1.0, "CCSD(T) on a cluster": -2.1, "HSE06-D3(BJ)": -0.3, "rev-vdW-DF2": 0.8, "RPBE": -2.5, "ωB97M-V on a cluster": -1.5}, "spread_in_decades": 3.1}]}]}, "notes": ["HSE06-D3(BJ)'s exact exchange is on VASP's coarser grid (PRECFOCK = Fast). "], "states": {"about": "All of these are r²SCAN+rVV10's, unless a key names another method. An atom's number is its place in the cell, and a bonded neighbour is any atom within about 1.3 times the sum of the covalent radii, which at a saddle can be a mere contact. Energies count from the surface before the step, with any arriving gas far away. An imaginary wavenumber is from DFT's curvature along a direction that the optimiser's model gave, so its size is roughly a lower limit. Stiff vibrations are the harmonic ones above 1300 cm⁻¹, of the atoms around the reacting bonds alone. A slab's gap and edges are those of the whole thin slab at its k-points, surface states and underside included, so they aren't the material's own. Where a molecule has no bound empty level, its LUMO is a state of its box. The dipole is the whole cell's, and is positive where its positive end is on top. Bader's charges are from VASP's smooth valence density, in basins that critic2 found, and in tests lay up to 0.23 e from those of our DFT code (about 6% of Si's, and 10% of H's). ", "in_order": [{"state": "the surface before the step", "is": "a minimum", "lengths_Å": {"H93–H102": 2.12, "O92–H93": 0.96, "Si100–H102": 1.47}, "stiff_vibrations_per_cm": [2279, 2292, 3845], "bonded_neighbours_Å": {"O92": "H93 0.96, Si71 1.61", "H93": "O92 0.96", "Si100": "H101 1.47, H102 1.47, O99 1.63, O96 1.65", "H102": "Si100 1.47"}, "bader_charges_e": {"O92": -1.45, "H93": 0.65, "Si100": 2.96, "H102": -0.66}, "gap_eV": {"r²SCAN+rVV10": 6.44, "HSE06-D3(BJ)": 7.39}, "band_edges_from_the_vacuum_eV": {"r²SCAN+rVV10": {"highest_filled": -8.35, "lowest_empty": -1.91}, "HSE06-D3(BJ)": {"highest_filled": -9.11, "lowest_empty": -1.72}}, "dipole_e_Å": -0.53}, {"state": "the arriving gas", "is": "a molecule of H₂O", "lengths_Å": {"O103–H104": 0.96}, "stiff_vibrations_per_cm": [1629, 3778, 3882], "bonded_neighbours_Å": {"O103": "H104 0.96, H105 0.96", "H104": "O103 0.96"}, "bader_charges_e": {"O103": -1.25, "H104": 0.62}, "homo_lumo_gap_eV": {"r²SCAN+rVV10": 7.19, "HSE06-D3(BJ)": 7.95}}, {"state": "the adsorbed complex", "is": "a minimum off the path, the lowest that was found with the gas whole, which may lie at another site", "energy_eV": -0.58, "lengths_Å": {"O103–H104": 0.96, "O103–H97": 1.74, "H105–O94": 2.0}, "stiff_vibrations_per_cm": [1647, 2283, 2303, 3645, 3840, 3846], "bonded_neighbours_Å": {"O94": "H95 0.97, Si72 1.62", "H97": "O98 0.99", "O103": "H104 0.96, H105 0.97", "H104": "O103 0.96", "H105": "O103 0.97"}, "bader_charges_e": {"O94": -1.51, "H97": 0.73, "O103": -1.29, "H104": 0.64, "H105": 0.67, "sum over the atoms from the gas": 0.02}, "gap_eV": {"r²SCAN+rVV10": 6.2, "HSE06-D3(BJ)": 7.21}, "dipole_e_Å": -0.52}, {"state": "the path's start", "is": "a minimum", "energy_eV": -0.39, "lengths_Å": {"Si100–O103": 2.44, "H104–O92": 1.88, "H93–H102": 3.51, "O103–H104": 0.97, "O92–H93": 0.96, "Si100–H102": 1.46}}, {"state": "the saddle", "is": "a saddle", "energy_eV": 0.76, "lengths_Å": {"Si100–O103": 1.75, "H104–O92": 1.17, "H93–H102": 1.1, "O103–H104": 1.24, "O92–H93": 1.14, "Si100–H102": 1.63}, "angles_deg": {"H104–O103–Si100": 116, "H102–Si100–O103": 83, "O103–H104–O92": 152, "H93–O92–H104": 82, "O92–H93–H102": 159, "Si100–H102–H93": 123}, "imaginary_wavenumber_per_cm": 1096, "stiff_vibrations_per_cm": [1312, 1446, 1569, 1830, 2024, 2224, 3783], "bonded_neighbours_Å": {"O92": "H93 1.14, H104 1.17, Si71 1.66", "H93": "O92 1.14", "Si100": "H101 1.48, H102 1.63, O96 1.70, O99 1.71, O103 1.75", "H102": "Si100 1.63", "O103": "H105 0.96, H104 1.24, Si100 1.75", "H104": "O92 1.17, O103 1.24"}, "bader_charges_e": {"O92": -1.4, "H93": 0.51, "Si100": 3.03, "H102": -0.58, "O103": -1.42, "H104": 0.68}, "gap_eV": {"r²SCAN+rVV10": 5.2, "HSE06-D3(BJ)": 6.01}, "dipole_e_Å": -0.73}, {"state": "the path's end", "is": "a minimum", "energy_eV": -1.07, "lengths_Å": {"Si100–O103": 1.62, "H104–O92": 0.97, "H93–H102": 0.75, "O103–H104": 1.88, "O92–H93": 2.96, "Si100–H102": 3.94}, "stiff_vibrations_per_cm": [2339, 3712, 3770, 4349], "bonded_neighbours_Å": {"O92": "H104 0.97, Si71 1.61", "H93": "H102 0.75", "Si100": "H101 1.46, O103 1.62, O99 1.63, O96 1.65", "H102": "H93 0.75", "O103": "H105 0.97, Si100 1.62", "H104": "O92 0.97"}, "bader_charges_e": {"O92": -1.52, "H93": -0.03, "Si100": 3.08, "H102": 0.03, "O103": -1.45, "H104": 0.72}, "gap_eV": {"r²SCAN+rVV10": 6.29, "HSE06-D3(BJ)": 7.41}, "dipole_e_Å": -0.59}, {"state": "the surface after the step", "is": "a minimum", "lengths_Å": {"Si100–O103": 1.62, "H104–O92": 0.97, "O103–H104": 1.88}, "stiff_vibrations_per_cm": [2342, 3689, 3712], "bonded_neighbours_Å": {"O92": "H104 0.97, Si71 1.61", "Si100": "H101 1.46, O103 1.62, O99 1.63, O96 1.65", "O103": "H105 0.97, Si100 1.62", "H104": "O92 0.97"}, "bader_charges_e": {"O92": -1.49, "Si100": 3.09, "O103": -1.49, "H104": 0.69}, "gap_eV": {"r²SCAN+rVV10": 6.27, "HSE06-D3(BJ)": 7.39}, "band_edges_from_the_vacuum_eV": {"r²SCAN+rVV10": {"highest_filled": -8.38, "lowest_empty": -2.11}, "HSE06-D3(BJ)": {"highest_filled": -9.31, "lowest_empty": -1.92}}, "dipole_e_Å": -0.68}, {"state": "the leaving gas", "is": "a molecule of H₂", "lengths_Å": {"H93–H102": 0.74}, "stiff_vibrations_per_cm": [4376], "bonded_neighbours_Å": {"H93": "H102 0.74", "H102": "H93 0.74"}, "bader_charges_e": {"H93": 0.03, "H102": -0.03}, "homo_lumo_gap_eV": {"r²SCAN+rVV10": 10.86, "HSE06-D3(BJ)": 11.46}}]}, "structures": {"about": "Positions in Å of the reacting groups and the atoms that hold them, with the vacuum along +z. The slab is periodic in its plane, so two bonded atoms may be printed a cell apart. The minima and saddles are r²SCAN+rVV10's.", "the path's start": "Si71 10.30 0.66 14.45; O92 11.28 0.82 15.75; H93 11.41 0.04 16.30; O96 8.54 5.13 15.60; O99 11.13 5.45 15.84; Si100 9.92 4.43 16.29; H101 9.63 4.43 17.72; H102 9.96 3.16 15.57; O103 11.82 3.20 17.21; H104 11.79 2.37 16.70; H105 12.63 3.65 16.95", "the saddle": "Si71 10.18 0.70 14.42; O92 10.98 0.98 15.85; H93 10.29 1.75 16.34; O96 9.43 4.37 14.91; O99 11.55 5.46 15.80; Si100 10.55 4.13 16.18; H101 10.14 4.61 17.52; H102 9.83 2.72 16.55; O103 11.94 3.11 15.93; H104 11.70 1.90 15.79; H105 12.73 3.56 15.60", "the path's end": "Si71 10.30 0.57 14.46; O92 11.24 0.40 15.75; H93 9.23 0.60 17.90; O96 9.33 4.49 14.89; O99 11.38 5.63 16.00; Si100 10.38 4.35 16.16; H101 9.70 4.32 17.44; H102 8.80 1.21 17.93; O103 11.29 3.01 16.06; H104 11.24 1.15 16.36; H105 11.84 2.91 15.28"}, "run_times": ["search for the lowest product with the learned potential PET-MAD and D3(BJ), 3 runs (104 to 126 atoms): 490 to 906 s each on 16 vCPUs (AMD EPYC, Intel Xeon).", "first guesses at the step's saddles with the learned potential PET-MAD and D3(BJ), 3 runs (104 to 126 atoms): 436 to 737 s each on 16 vCPUs (AMD EPYC, Intel Xeon).", "relaxations with a learned potential, and not DFT, 4 runs (102 to 105 atoms): 22 to 40 s each on one shared H100.", "checks of the proposed structures with the learned potential PET-MAD and D3(BJ), 4 runs (104 to 126 atoms): 45 to 246 s each on 8 vCPUs (AMD EPYC, Intel Xeon).", "search for the step's paths with the learned potential PET-MAD and D3(BJ) (105 atoms): 3,395 s on 16 vCPUs (AMD EPYC).", "searches for saddles and their ends with a learned potential, and not DFT, 3 runs (105 atoms): 34 to 198 s each on one shared H100.", "single points of a molecule or a capped cluster in HSE06-D3(BJ), ωB97M-V, r²SCAN+rVV10, in a triple-zeta basis, in PySCF, 7 runs (2 to 16 atoms): 5 to 101 s each on 8 vCPUs (AMD EPYC, Intel Xeon).", "CCSD(T) of a molecule or a capped cluster in a triple-zeta basis, with MP2 in a quadruple-zeta one, in PySCF, 7 runs (2 to 16 atoms): 4 to 216 s each on 8 vCPUs (AMD EPYC, Intel Xeon)."]}